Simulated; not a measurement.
{"formula": "Ti3AlC2", "space_group": "P6_3/mmc", "property": "the elastic constants, and the bulk, shear and Young's moduli, in a hybrid", "method": {"name": "small strains in a hybrid, starting from the crystal as relaxed in HSEsol", "program": "dft", "run_in": "HSEsol", "as_run": ["The DFT code strained the relaxed crystal in HSEsol. Its stresses are corrected for a coarse k-mesh by runs of r²SCAN. r²SCAN has next to no gap there, so that correction is rough."], "in_general": "The crystal is strained slightly along each independent direction, in the hybrid that relaxed it and its own magnetic order. Each cell's atoms are relaxed on a coarse k-mesh, and r²SCAN's change of stress on a fine one corrects for that, except in a magnetic or correlated insulator, or where a strain nearly closes r²SCAN's gap. The moduli are Hill's means at 0 K. The DFT code relaxes the crystal and each strained cell's atoms, and gives the stresses. Our own scripts combine them and fit the constants.", "caveats": ["Those differ slightly, which adds to the error of any difference between the runs, and can by itself fail a check."]}, "caution": "Some of these results are doubtful; see the notes after them.", "values": {"bulk_modulus_in_GPa": 184, "shear_modulus_in_GPa": 153, "Young's_modulus_in_GPa": 360}, "structure": {"cell": {"a": 3.037, "c": 18.418}, "sites": [["Ti", "2a", 0, 0, 0], ["Ti", "4f", "1/3", "2/3", 0.1271], ["Al", "2b", 0, 0, 0.25], ["C", "4f", "1/3", "2/3", 0.5694]], "relaxed_in": "HSEsol", "starting_structure": "a calculated one from the Materials Project"}, "notes_on_the_results": {"notes": ["The DFT code strained the relaxed crystal in HSEsol. Its stresses are corrected for a coarse k-mesh by runs of r²SCAN. r²SCAN has next to no gap there, so that correction is rough.", "Elastic constants in GPa (atoms relaxed under strains of about 2%, x along a and y in the plane of a and b): C₁₁ = 420, C₁₂ = 85.9, C₁₃ = 77.3, C₃₃ = 345, C₄₄ = 143.", "A polycrystal, by Hill's mean: bulk modulus 184 GPa, shear modulus 153 GPa, Young's modulus 360 GPa, Poisson's ratio 0.17.", "With 162 k-points on the coarse mesh in place of 128, the bulk and shear moduli are 184 and 153 GPa, and single strains' stiffnesses move by up to 1%.", "Held at the hybrid's lattice and not its own, and with its atoms relaxed, r²SCAN gives a bulk modulus of 193 GPa and a shear modulus of 149 GPa."], "on_the_method": {"caveats": ["With 162 k-points on the coarse mesh in place of 128, the bulk and shear moduli are 184 and 153 GPa, and single strains' stiffnesses move by up to 1%."]}}, "run_times": {"this_calculation": ["r²SCAN relaxation in a fixed cell for the elastic constants, 5 runs (12 atoms, 1,444 k-points): from 16 s (5 steps) to 95 s (4 steps) on 16 vCPUs, summing to 3.5 min.", "HSEsol relaxation in a fixed cell for the elastic constants, 4 runs (12 atoms, 128 k-points): from 1.9 min (3 steps) to 8.6 min (5 steps) on 16 vCPUs, summing to 18 min.", "r²SCAN single point for the elastic constants, 8 runs (12 atoms): from 7 s (128 k-points) to 22 s (162 k-points) on 4 vCPUs (Intel Xeon), summing to 2.0 min.", "r²SCAN single point for the elastic constants, 3 runs (12 atoms, 1,444 k-points): 5 to 10 s each on 16 vCPUs (AMD EPYC), summing to 24 s.", "r²SCAN single point for the elastic constants (12 atoms, 1,444 k-points): 26 s on 4 vCPUs (Intel Xeon).", "HSEsol single point for the elastic constants, 4 runs (12 atoms, 162 k-points): 32 s to 2.5 min each on 16 vCPUs, summing to 5.3 min.", "Together these used 7.4 vCPU-hours."]}}